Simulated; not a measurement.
{"formula": "Sr3Ga4O9", "space_group": "P-1", "property": "point defect", "of": {"defect": "O vacancy", "site": ["O", "2i", 0.3016, 0.6359, 0.9123]}, "method": {"name": "HSE06 supercell at one k-point, with the atoms relaxed from where r²SCAN left them after a search in PBEsol, and corrected for its size, with r²SCAN's changes of energy in a larger supercell of 256 atoms", "program": "VASP 6.6.1, with our DFT code for the band gap and the permittivities, and pydefect 0.10.1 for the correction", "known_error": "Seven anion vacancies' levels were 0.5 eV from measured ones on average; those tests had no larger supercell and no relaxation in the hybrid."}, "notes": ["Only the nearest neighbours are listed, so longer bonds may be left out. An element's sites are numbered in the order in which the structure lists them.", "The remaining notes are on the crystal's structure and ground state.", "The gap in r²SCAN is typically 20 to 30% too narrow, by our tests."], "caution": "Some of these results are doubtful; see the notes after them.", "structure": {"cell": {"a": 6.752, "b": 8.037, "c": 9.721, "alpha": 85.1, "beta": 72.56, "gamma": 74.36}, "sites": [["Sr", "2i", 0.0587, 0.0521, 0.1889], ["Sr", "2i", 0.1855, 0.5684, 0.177], ["Sr", "2i", 0.3132, 0.2148, 0.4605], ["Ga", "2i", 0.2511, 0.7496, 0.4434], ["Ga", "2i", 0.3355, 0.5515, 0.7336], ["Ga", "2i", 0.3906, 0.1709, 0.8006], ["Ga", "2i", 0.4388, 0.8055, 0.919], ["O", "2i", 0.0195, 0.8168, 0.3761], ["O", "2i", 0.206, 0.3734, 0.7632], ["O", "2i", 0.2171, 0.7409, 0.6383], ["O", "2i", 0.2425, 0.0155, 0.8984], ["O", "2i", 0.292, 0.2423, 0.2027], ["O", "2i", 0.3016, 0.6359, 0.9123], ["O", "2i", 0.377, 0.5223, 0.371], ["O", "2i", 0.4104, 0.801, 0.1143], ["O", "2i", 0.4368, 0.8973, 0.3849]], "relaxed_in": "r²SCAN", "starting_structure": "a calculated one from the Materials Project"}, "values": {"host_band_gap_eV": 4.69, "stable_charges": [2, 0], "further_charges_may_be_stable": true, "transition_levels": [{"charges": "+2/0", "above_valence_band_eV": 2.61, "below_conduction_band_eV": 2.08}]}, "ground_state": {"method": "r²SCAN", "program": "our DFT code", "energy_above_hull_meV_per_atom": 0, "magnetic_order": "none"}, "notes_on_the_results": {"notes": ["Charges from +2 to 0 were calculated, in a supercell of 96 atoms whose images lie 11.8 Å apart. There, at one mean-value k-point, away from Γ, VASP relaxed 20 defect structures with PBEsol, and then, with r²SCAN, the best at each charge that the defect held. A relaxation stops, often at its first step in the second functional, once it is predicted to gain under 4 meV more in the first or 8 meV in the second, and that gain is counted. One that runs out of steps may have up to 50 meV left. The size correction (after Kumagai and Oba) uses a static permittivity of 8.3 to 10.1 by axis. Each of three sites of O had its own search through the charges. The numbers here are for the site O6, on which the defect costs least in r²SCAN, to within 0.1 eV, in mid-gap. Of the nine sites that O has, only three were calculated.", "VASP then relaxed the perfect cell and three of the defect's structures in HSE06, on the same lattice. The perfect cell's atoms moved by up to 0.03 Å, which gained 0.06 eV, and the defect's structures were given the same moves beforehand. The valence-band top is the perfect cell's highest level, moved by r²SCAN's step from its k-point to the true top. The gap of 4.69 eV is HSE06's by our DFT code on r²SCAN's structure, plus the 0.05 eV by which relaxing widened it at the cell's k-point.", "With r²SCAN, VASP also relaxed the states that are stable or nearly so in a larger supercell, of 256 atoms whose images lie 15.7 Å apart, and corrected them likewise. That changed their energies by +0.07 eV at +2, +0.03 eV at +1 and +0.02 eV at 0. HSE06 wasn't run in that cell, and its energies at those charges are given the same changes.", "As the Fermi level rises through the gap, the defect's charge goes from +2 to 0. (+2/0) lies 2.61 eV above the valence-band top and 2.08 eV below the conduction-band bottom. It takes more than one electron at once (negative U), and there the charge +1 lies 0.62 eV higher. No negative state was found to be stable in the gap.", "Counting from the valence-band top, the study from r²SCAN's energies, in HSE06's gap of 4.64 eV on r²SCAN's structure, has (+2/0) at 2.47 eV.", "At a charge of +2, one Ga atom nearby moves 1.0 Å away from the site, and then has 4 O at 1.81 to 2.02 Å, while one other Ga atom moves 0.8 Å away from the site. At a charge of 0, its 2 nearest Ga (at first 1.84 Å away) move about 0.25 Å inwards.", "The defect's own relaxation in HSE06 gained 0.04 eV at +2, 0.02 eV at +1 and 0.02 eV at 0.", "No run was made at a negative charge, since the search stops where PBEsol shows no level of the defect's own for more electrons, so such a state isn't ruled out.", "The levels on the other sites are only for information, and are from r²SCAN's energies in the first supercell, counted from HSE06's valence-band top. On O8 it costs 0.31 eV more in mid-gap, and has (+2/0) at 2.14 eV. On O5 it costs 0.33 eV more in mid-gap, and has (+2/+1) at 1.82 eV; (+1/0) at 2.58 eV. Another site is within 0.1 eV of the cheapest somewhere in the gap, and its donor level may differ from the reported site's by over 0.25 eV, so the real crystal may have both sites' levels.", "HSE06 often makes so wide a gap too narrow, by a few tenths of an eV or, in the widest, by over 2 eV, so levels may lie further from one edge or both than is given, and one just inside the true gap may be missed."]}, "run_times": {"this_property": ["Our DFT code, r²SCAN single point (32 atoms, 24 k-points): 13 s on 4 vCPUs (Intel Xeon 6975P-C).", "Our DFT code, HSE06 single point with band energies (32 atoms, 12 k-points, bands at 7 k-points): 5.2 min on 16 vCPUs (AMD EPYC).", "Our DFT code, r²SCAN single point with band energies (32 atoms, 60 k-points, bands at 4 k-points): 36 s on 4 vCPUs (AMD EPYC 9R45).", "Our DFT code, r²SCAN DFPT Γ-point phonons, permittivity and Born charges with their ground state (32 atoms, 24 k-points, further k-points of its own for the field's response): 2.4 min on 16 vCPUs (AMD EPYC).", "pydefect, finite-size charge corrections, 22 runs: 2 to 4 s each on 4 vCPUs, summing to 56 s.", "Its runs, timed or not, include those on the perfect crystal, and the semilocal search for the defect's structures."]}}